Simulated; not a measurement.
{"series": "Atoms on a site of Se, in monolayer ZrSe₂", "what_changes": "what is put in", "about": "These values are gathered from the members' own records, and the series may have further members that aren't given here. A pair of members is compared in the methods that have both. The methods disagree on it if two put it in opposite orders, each by more than any stated margin, and it's otherwise too close to tell if one is within that margin. Signs are counted likewise. A percentage is null where the mean size is within the margin. Agreement between methods doesn't show that they're right.", "quantities": [{"quantity": "the neutral defect's formation energy, with every element from its own phase, in eV", "methods_and_checks": ["Plane-wave DFT, of single defects or pairs in free-standing monolayers, in cells of 72 to 252 sites at Γ, with no spin–orbit coupling. Each charge's lowest shape and spin was searched for, and charged cells are corrected to a lone defect. HSE06, r²SCAN+rVV10 and rev-vdW-DF2 are relaxed on their own lattices. The screened hybrid, whose exact exchange follows the sheet's screening, is a single point on HSE06's structure. X_Y is X on a site of Y, v a vacancy, ad an adatom and i an interstitial. The levels missed their lab check, by about 15% of the gap against 12 that were measured on substrates, and ordered those no better than chance. HSE06's type of doping was right in 24 of 26 cases. No formation energy was checked against a measurement."], "members": [{"member": "v_Se", "note": "A carrier spreads over the cell, so this value depends on the cell's size. In r²SCAN+rVV10 it moves by +0.31 eV from Γ to the zone's boundary.", "HSE06": 2.89, "r²SCAN+rVV10": 2.8, "rev-vdW-DF2": 2.2}, {"member": "H_Se", "note": "A carrier spreads over the cell, so this value depends on the cell's size. In r²SCAN+rVV10 it moves by +0.17 eV from Γ to the zone's boundary.", "HSE06": 2.3, "r²SCAN+rVV10": 2.18, "rev-vdW-DF2": 1.78}, {"member": "B_Se", "note": "A carrier spreads over the cell, so this value depends on the cell's size. In r²SCAN+rVV10 it moves by +0.23 eV from Γ to the zone's boundary.", "HSE06": 4.71, "r²SCAN+rVV10": 4.68, "rev-vdW-DF2": 4.1}, {"member": "C_Se", "note": "The defect overlaps its images, so this value depends on the cell's size. In r²SCAN+rVV10 it moves by +0.51 eV from Γ to the zone's boundary. In r²SCAN+rVV10 and rev-vdW-DF2 a carrier spreads over the cell, unlike in HSE06. At the charge 0, r²SCAN+rVV10 has another shape or spin than HSE06, and rev-vdW-DF2 starts from that.", "HSE06": 4.58, "r²SCAN+rVV10": 4.53, "rev-vdW-DF2": 3.74}, {"member": "O_Se", "HSE06": -2.51, "r²SCAN+rVV10": -2.76, "rev-vdW-DF2": -2.89}, {"member": "F_Se", "note": "A carrier spreads over the cell, so this value depends on the cell's size. In r²SCAN+rVV10 it moves by +0.14 eV from Γ to the zone's boundary.", "HSE06": -2.18, "r²SCAN+rVV10": -2.55, "rev-vdW-DF2": -2.7}, {"member": "Al_Se", "note": "A carrier spreads over the cell, so this value depends on the cell's size. In r²SCAN+rVV10 it moves by +0.33 eV from Γ to the zone's boundary.", "HSE06": 4.02, "r²SCAN+rVV10": 3.87, "rev-vdW-DF2": 2.94}, {"member": "Si_Se", "note": "The defect overlaps its images, so this value depends on the cell's size. In r²SCAN+rVV10 it moves by +0.30 eV from Γ to the zone's boundary. In r²SCAN+rVV10 and rev-vdW-DF2 a carrier spreads over the cell, unlike in HSE06. At the charge 0, r²SCAN+rVV10 has another shape or spin than HSE06, and rev-vdW-DF2 starts from that.", "HSE06": 4.38, "r²SCAN+rVV10": 4.39, "rev-vdW-DF2": 3.56}, {"member": "P_Se", "note": "A carrier spreads over the cell, so this value depends on the cell's size. In r²SCAN+rVV10 it moves by +0.25 eV from Γ to the zone's boundary.", "HSE06": 2.41, "r²SCAN+rVV10": 2.2, "rev-vdW-DF2": 1.76}, {"member": "S_Se", "HSE06": -0.3, "r²SCAN+rVV10": -0.36, "rev-vdW-DF2": -0.42}, {"member": "Cl_Se", "note": "A carrier spreads over the cell, so this value depends on the cell's size. In r²SCAN+rVV10 it moves by +0.12 eV from Γ to the zone's boundary.", "HSE06": -0.42, "r²SCAN+rVV10": -0.85, "rev-vdW-DF2": -1.0}, {"member": "Ti_Se", "note": "A carrier spreads over the cell, so this value depends on the cell's size. In r²SCAN+rVV10 it moves by +0.33 eV from Γ to the zone's boundary. At the charge 0, r²SCAN+rVV10 has another shape or spin than HSE06, and rev-vdW-DF2 starts from that. At the charge 0 the same atoms were 0.8 eV lower as another defect, in HSE06, which isn't counted.", "HSE06": 3.9, "r²SCAN+rVV10": 4.0, "rev-vdW-DF2": 3.51}, {"member": "Co_Se", "note": "Its reservoir is a metal that HSE06 suits poorly. A carrier spreads over the cell, so this value depends on the cell's size. In r²SCAN+rVV10 it moves by +0.22 eV from Γ to the zone's boundary. At the charge 0, r²SCAN+rVV10 has another shape or spin than HSE06, and rev-vdW-DF2 starts from that. At the charge 0 the same atoms were 0.2 eV lower as another defect, in r²SCAN+rVV10, which isn't counted.", "HSE06": 3.71, "r²SCAN+rVV10": 4.36}, {"member": "Cu_Se", "note": "A carrier spreads over the cell, so this value depends on the cell's size. In r²SCAN+rVV10 it moves by +0.23 eV from Γ to the zone's boundary.", "HSE06": 3.47, "r²SCAN+rVV10": 3.73, "rev-vdW-DF2": 2.93}, {"member": "Ga_Se", "note": "A carrier spreads over the cell, so this value depends on the cell's size. In r²SCAN+rVV10 it moves by +0.30 eV from Γ to the zone's boundary.", "HSE06": 3.62, "r²SCAN+rVV10": 3.53, "rev-vdW-DF2": 2.64}, {"member": "Ge_Se", "note": "A carrier spreads over the cell, so this value depends on the cell's size. In r²SCAN+rVV10 it moves by +0.26 eV from Γ to the zone's boundary.", "HSE06": 3.98, "r²SCAN+rVV10": 3.84, "rev-vdW-DF2": 2.93}, {"member": "As_Se", "note": "A carrier spreads over the cell, so this value depends on the cell's size. In r²SCAN+rVV10 it moves by +0.21 eV from Γ to the zone's boundary.", "HSE06": 2.54, "r²SCAN+rVV10": 2.34, "rev-vdW-DF2": 1.96}, {"member": "Br_Se", "note": "A carrier spreads over the cell, so this value depends on the cell's size. In r²SCAN+rVV10 it moves by +0.12 eV from Γ to the zone's boundary.", "HSE06": -0.01, "r²SCAN+rVV10": -0.17, "rev-vdW-DF2": -0.32}, {"member": "Y_Se", "note": "A carrier spreads over the cell, so this value depends on the cell's size. In r²SCAN+rVV10 it moves by +0.34 eV from Γ to the zone's boundary.", "HSE06": 2.8, "r²SCAN+rVV10": 2.56, "rev-vdW-DF2": 1.9}, {"member": "Zr_Se", "note": "A carrier spreads over the cell, so this value depends on the cell's size. In r²SCAN+rVV10 it moves by +0.33 eV from Γ to the zone's boundary. At the charge 0 the same atoms were 0.9 eV lower as another defect, in HSE06, which isn't counted.", "HSE06": 4.09, "r²SCAN+rVV10": 4.03, "rev-vdW-DF2": 3.25}, {"member": "Pd_Se", "note": "Its reservoir is a metal that HSE06 suits poorly. The defect overlaps its images, so this value depends on the cell's size. In r²SCAN+rVV10 it moves by +0.15 eV from Γ to the zone's boundary.", "HSE06": 2.31, "r²SCAN+rVV10": 2.71, "rev-vdW-DF2": 2.26}, {"member": "In_Se", "note": "A carrier spreads over the cell, so this value depends on the cell's size. In r²SCAN+rVV10 it moves by +0.28 eV from Γ to the zone's boundary.", "HSE06": 3.32, "r²SCAN+rVV10": 3.14, "rev-vdW-DF2": 2.4}, {"member": "Sn_Se", "note": "A carrier spreads over the cell, so this value depends on the cell's size. In r²SCAN+rVV10 it moves by +0.28 eV from Γ to the zone's boundary.", "HSE06": 3.5, "r²SCAN+rVV10": 3.31, "rev-vdW-DF2": 2.46}, {"member": "Sb_Se", "HSE06": 2.96, "r²SCAN+rVV10": 2.91, "rev-vdW-DF2": 2.56}, {"member": "Te_Se", "HSE06": 0.79, "r²SCAN+rVV10": 0.83, "rev-vdW-DF2": 0.77}, {"member": "Hf_Se", "note": "The defect overlaps its images, so this value depends on the cell's size. In r²SCAN+rVV10 it moves by +0.35 eV from Γ to the zone's boundary. In r²SCAN+rVV10, rev-vdW-DF2 and r²SCAN+rVV10 in the large cell a carrier spreads over the cell, unlike in HSE06. At the charge 0, r²SCAN+rVV10 has another shape or spin than HSE06, and rev-vdW-DF2 starts from that.", "HSE06": 4.67, "r²SCAN+rVV10": 4.68, "rev-vdW-DF2": 3.93}, {"member": "Pt_Se", "note": "Its reservoir is a metal that HSE06 suits poorly. The defect overlaps its images, so this value depends on the cell's size. In r²SCAN+rVV10 it moves by +0.14 eV from Γ to the zone's boundary.", "HSE06": 1.88, "r²SCAN+rVV10": 2.16, "rev-vdW-DF2": 1.74}, {"member": "Au_Se", "note": "A carrier spreads over the cell, so this value depends on the cell's size. In r²SCAN+rVV10 it moves by +0.22 eV from Γ to the zone's boundary.", "HSE06": 2.36, "r²SCAN+rVV10": 2.36, "rev-vdW-DF2": 1.75}, {"member": "Bi_Se", "HSE06": 3.06, "r²SCAN+rVV10": 3.02, "rev-vdW-DF2": 2.64}], "agreement": {"margin": 0.1, "all methods": {"on_each_member's_sign": {"agree": 28, "disagree": 0, "too_close_to_tell": 1}, "on_each_pair's_order": {"agree": 363, "disagree": 12, "too_close_to_tell": 31}}, "r²SCAN+rVV10 against HSE06": {"on_each_member's_sign": {"agree": 28, "disagree": 0, "too_close_to_tell": 1}, "on_each_pair's_order": {"agree": 376, "disagree": 8, "too_close_to_tell": 22}, "mean_difference": -0.0469, "mean_absolute_difference_as_percent_of_the_mean_size": 5.8, "mean_absolute_difference_in_changes_between_members_as_percent_of_their_mean_size": 11.2}, "rev-vdW-DF2 against HSE06": {"on_each_member's_sign": {"agree": 27, "disagree": 0, "too_close_to_tell": 1}, "on_each_pair's_order": {"agree": 342, "disagree": 8, "too_close_to_tell": 28}, "mean_difference": -0.598, "mean_absolute_difference_as_percent_of_the_mean_size": 20.9, "mean_absolute_difference_in_changes_between_members_as_percent_of_their_mean_size": 16.7}}}, {"quantity": "the (+1/0) level, in eV above the middle of each method's own gap", "methods_and_checks": ["Plane-wave DFT, of single defects or pairs in free-standing monolayers, in cells of 72 to 252 sites at Γ, with no spin–orbit coupling. Each charge's lowest shape and spin was searched for, and charged cells are corrected to a lone defect. HSE06, r²SCAN+rVV10 and rev-vdW-DF2 are relaxed on their own lattices. The screened hybrid, whose exact exchange follows the sheet's screening, is a single point on HSE06's structure. X_Y is X on a site of Y, v a vacancy, ad an adatom and i an interstitial. The levels missed their lab check, by about 15% of the gap against 12 that were measured on substrates, and ordered those no better than chance. HSE06's type of doping was right in 24 of 26 cases. No formation energy was checked against a measurement."], "members": [{"member": "v_Se", "note": "HSE06's gap is 1.21 eV. A carrier spreads over the cell, so this is a shallow, band-like level whose depth is mostly set by the cell's size, above all in the screened hybrid. In r²SCAN+rVV10 it moves by +0.08 eV from Γ to the zone's boundary.", "HSE06": 0.41, "screened hybrid": 0.41, "r²SCAN+rVV10": 0.27, "rev-vdW-DF2": 0.08}, {"member": "H_Se", "note": "HSE06's gap is 1.21 eV. A carrier spreads over the cell, so this is a shallow, band-like level whose depth is mostly set by the cell's size, above all in the screened hybrid. In r²SCAN+rVV10 it moves by +0.06 eV from Γ to the zone's boundary.", "HSE06": 0.41, "screened hybrid": 0.4, "r²SCAN+rVV10": 0.26, "rev-vdW-DF2": 0.08}, {"member": "B_Se", "note": "HSE06's gap is 1.21 eV. A carrier spreads over the cell, so this is a shallow, band-like level whose depth is mostly set by the cell's size, above all in the screened hybrid. In r²SCAN+rVV10 it moves by +0.07 eV from Γ to the zone's boundary.", "HSE06": 0.39, "screened hybrid": 0.38, "r²SCAN+rVV10": 0.25, "rev-vdW-DF2": 0.08}, {"member": "C_Se", "note": "HSE06's gap is 1.21 eV. The defect overlaps its images, so this value depends on the cell's size. In r²SCAN+rVV10 it moves by +0.37 eV from Γ to the zone's boundary. In r²SCAN+rVV10 and r²SCAN+rVV10 with spin–orbit coupling a carrier spreads over the cell, unlike in HSE06. At the charge 0, r²SCAN+rVV10 has another shape or spin than HSE06, and rev-vdW-DF2 starts from that. In HSE06 the charge +1 is never the lowest (negative U).", "HSE06": -0.5, "screened hybrid": -0.49, "r²SCAN+rVV10": -0.53}, {"member": "O_Se", "note": "No such level was found in or near the gap."}, {"member": "F_Se", "note": "HSE06's gap is 1.21 eV. A carrier spreads over the cell, so this is a shallow, band-like level whose depth is mostly set by the cell's size, above all in the screened hybrid. In r²SCAN+rVV10 it moves by +0.06 eV from Γ to the zone's boundary.", "HSE06": 0.43, "screened hybrid": 0.41, "r²SCAN+rVV10": 0.28, "rev-vdW-DF2": 0.1}, {"member": "Al_Se", "note": "HSE06's gap is 1.21 eV. A carrier spreads over the cell, so this is a shallow, band-like level whose depth is mostly set by the cell's size, above all in the screened hybrid. In r²SCAN+rVV10 it moves by +0.03 eV from Γ to the zone's boundary.", "HSE06": 0.4, "screened hybrid": 0.39, "r²SCAN+rVV10": 0.26, "rev-vdW-DF2": 0.06}, {"member": "Si_Se", "note": "HSE06's gap is 1.21 eV. A carrier spreads over the cell at one of the two charges, so this value depends on the cell's size. In r²SCAN+rVV10 it moves by +0.06 eV from Γ to the zone's boundary. At the charge +1, r²SCAN+rVV10 has another shape or spin than HSE06, and rev-vdW-DF2 starts from that. At the charge 0, r²SCAN+rVV10 has another shape or spin than HSE06, and rev-vdW-DF2 starts from that.", "HSE06": 0.32, "screened hybrid": 0.21, "r²SCAN+rVV10": 0.27}, {"member": "P_Se", "note": "HSE06's gap is 1.21 eV. A carrier spreads over the cell at one of the two charges, so this value depends on the cell's size. In r²SCAN+rVV10 it moves by +0.12 eV from Γ to the zone's boundary. In HSE06 the charge 0 is never the lowest (negative U).", "HSE06": -0.23, "screened hybrid": -0.44, "r²SCAN+rVV10": -0.59, "rev-vdW-DF2": -0.69}, {"member": "S_Se", "note": "No such level was found in or near the gap."}, {"member": "Cl_Se", "note": "HSE06's gap is 1.21 eV. A carrier spreads over the cell, so this is a shallow, band-like level whose depth is mostly set by the cell's size, above all in the screened hybrid. In r²SCAN+rVV10 it moves by +0.06 eV from Γ to the zone's boundary.", "HSE06": 0.41, "screened hybrid": 0.39, "r²SCAN+rVV10": 0.26, "rev-vdW-DF2": 0.07}, {"member": "Ti_Se", "note": "HSE06's gap is 1.21 eV. A carrier spreads over the cell, so this is a shallow, band-like level whose depth is mostly set by the cell's size, above all in the screened hybrid. In r²SCAN+rVV10 it moves by +0.01 eV from Γ to the zone's boundary. At the charge +1, r²SCAN+rVV10 has another shape or spin than HSE06, and rev-vdW-DF2 starts from that. At the charge 0, r²SCAN+rVV10 has another shape or spin than HSE06, and rev-vdW-DF2 starts from that. At the charge 0 the same atoms were 0.8 eV lower as another defect, in HSE06, which isn't counted.", "HSE06": 0.41, "screened hybrid": 0.4, "r²SCAN+rVV10": 0.26, "rev-vdW-DF2": 0.07}, {"member": "Co_Se", "note": "HSE06's gap is 1.21 eV. A carrier spreads over the cell, so this is a shallow, band-like level whose depth is mostly set by the cell's size, above all in the screened hybrid. In r²SCAN+rVV10 it moves by +0.05 eV from Γ to the zone's boundary. At the charge 0, r²SCAN+rVV10 has another shape or spin than HSE06, and rev-vdW-DF2 starts from that. At the charge 0 the same atoms were 0.2 eV lower as another defect, in r²SCAN+rVV10, which isn't counted.", "HSE06": 0.43, "screened hybrid": 0.42, "r²SCAN+rVV10": 0.28}, {"member": "Cu_Se", "note": "HSE06's gap is 1.21 eV. A carrier spreads over the cell, so this is a shallow, band-like level whose depth is mostly set by the cell's size, above all in the screened hybrid. In r²SCAN+rVV10 it moves by +0.05 eV from Γ to the zone's boundary.", "HSE06": 0.43, "screened hybrid": 0.41, "r²SCAN+rVV10": 0.28, "rev-vdW-DF2": 0.1}, {"member": "Ga_Se", "note": "HSE06's gap is 1.21 eV. A carrier spreads over the cell, so this is a shallow, band-like level whose depth is mostly set by the cell's size, above all in the screened hybrid. In r²SCAN+rVV10 it moves by +0.06 eV from Γ to the zone's boundary.", "HSE06": 0.4, "screened hybrid": 0.38, "r²SCAN+rVV10": 0.25, "rev-vdW-DF2": 0.07}, {"member": "Ge_Se", "note": "HSE06's gap is 1.21 eV. A carrier spreads over the cell, so this is a shallow, band-like level whose depth is mostly set by the cell's size, above all in the screened hybrid. In r²SCAN+rVV10 it moves by +0.03 eV from Γ to the zone's boundary. In the screened hybrid the charge 0 is never the lowest (negative U).", "HSE06": 0.41, "screened hybrid": 0.39, "r²SCAN+rVV10": 0.26, "rev-vdW-DF2": 0.08}, {"member": "As_Se", "note": "HSE06's gap is 1.21 eV. A carrier spreads over the cell at one of the two charges, so this value depends on the cell's size. In r²SCAN+rVV10 it moves by +0.10 eV from Γ to the zone's boundary. In HSE06 the charge 0 is never the lowest (negative U).", "HSE06": -0.16, "screened hybrid": -0.38, "r²SCAN+rVV10": -0.52, "rev-vdW-DF2": -0.62}, {"member": "Br_Se", "note": "HSE06's gap is 1.21 eV. A carrier spreads over the cell, so this is a shallow, band-like level whose depth is mostly set by the cell's size, above all in the screened hybrid. In r²SCAN+rVV10 it moves by +0.07 eV from Γ to the zone's boundary.", "HSE06": 0.4, "screened hybrid": 0.39, "r²SCAN+rVV10": 0.25, "rev-vdW-DF2": 0.07}, {"member": "Y_Se", "note": "HSE06's gap is 1.21 eV. A carrier spreads over the cell, so this is a shallow, band-like level whose depth is mostly set by the cell's size, above all in the screened hybrid. In r²SCAN+rVV10 it moves by +0.04 eV from Γ to the zone's boundary.", "HSE06": 0.42, "screened hybrid": 0.41, "r²SCAN+rVV10": 0.27, "rev-vdW-DF2": 0.08}, {"member": "Zr_Se", "note": "HSE06's gap is 1.21 eV. A carrier spreads over the cell, so this is a shallow, band-like level whose depth is mostly set by the cell's size, above all in the screened hybrid. In r²SCAN+rVV10 it moves by +0.01 eV from Γ to the zone's boundary. At the charge +1 the same atoms were 0.4 eV lower as another defect, in r²SCAN+rVV10's rough search, which isn't counted. At the charge 0 the same atoms were 0.9 eV lower as another defect, in HSE06, which isn't counted.", "HSE06": 0.44, "screened hybrid": 0.42, "r²SCAN+rVV10": 0.29, "rev-vdW-DF2": 0.1}, {"member": "Pd_Se", "note": "HSE06's gap is 1.21 eV.", "HSE06": -0.47, "screened hybrid": -0.56, "r²SCAN+rVV10": -0.57}, {"member": "In_Se", "note": "HSE06's gap is 1.21 eV. A carrier spreads over the cell, so this is a shallow, band-like level whose depth is mostly set by the cell's size, above all in the screened hybrid. In r²SCAN+rVV10 it moves by +0.02 eV from Γ to the zone's boundary.", "HSE06": 0.41, "screened hybrid": 0.39, "r²SCAN+rVV10": 0.26, "rev-vdW-DF2": 0.08}, {"member": "Sn_Se", "note": "HSE06's gap is 1.21 eV. A carrier spreads over the cell, so this is a shallow, band-like level whose depth is mostly set by the cell's size, above all in the screened hybrid. In r²SCAN+rVV10 it moves by +0.03 eV from Γ to the zone's boundary.", "HSE06": 0.41, "screened hybrid": 0.4, "r²SCAN+rVV10": 0.26, "rev-vdW-DF2": 0.08}, {"member": "Sb_Se", "note": "HSE06's gap is 1.21 eV. At the charge +1, r²SCAN+rVV10 has another shape or spin than HSE06, and rev-vdW-DF2 starts from that.", "HSE06": 0.0, "screened hybrid": -0.11, "r²SCAN+rVV10": -0.09, "rev-vdW-DF2": -0.08}, {"member": "Te_Se", "note": "No such level was found in or near the gap, though a (+2/0) level was."}, {"member": "Hf_Se", "note": "HSE06's gap is 1.21 eV. A carrier spreads over the cell at one of the two charges, so this value depends on the cell's size. In r²SCAN+rVV10 it moves by +0.03 eV from Γ to the zone's boundary. At the charge 0, r²SCAN+rVV10 has another shape or spin than HSE06, and rev-vdW-DF2 starts from that. At the charge +1 the same atoms were 0.5 eV lower as another defect, in r²SCAN+rVV10's rough search, which isn't counted.", "HSE06": 0.41, "screened hybrid": 0.43, "r²SCAN+rVV10": 0.4}, {"member": "Pt_Se", "note": "No such level was found in or near the gap."}, {"member": "Au_Se", "note": "HSE06's gap is 1.21 eV. A carrier spreads over the cell, so this is a shallow, band-like level whose depth is mostly set by the cell's size, above all in the screened hybrid. In r²SCAN+rVV10 it moves by +0.05 eV from Γ to the zone's boundary.", "HSE06": 0.42, "screened hybrid": 0.41, "r²SCAN+rVV10": 0.28, "rev-vdW-DF2": 0.09}, {"member": "Bi_Se", "note": "HSE06's gap is 1.21 eV. The defect overlaps its images, so this value depends on the cell's size. In r²SCAN+rVV10 it moves by -0.14 eV from Γ to the zone's boundary.", "screened hybrid": 0.11, "r²SCAN+rVV10": 0.11, "rev-vdW-DF2": 0.03}]}, {"quantity": "the (0/-1) level, in eV above the middle of each method's own gap", "methods_and_checks": ["Plane-wave DFT, of single defects or pairs in free-standing monolayers, in cells of 72 to 252 sites at Γ, with no spin–orbit coupling. Each charge's lowest shape and spin was searched for, and charged cells are corrected to a lone defect. HSE06, r²SCAN+rVV10 and rev-vdW-DF2 are relaxed on their own lattices. The screened hybrid, whose exact exchange follows the sheet's screening, is a single point on HSE06's structure. X_Y is X on a site of Y, v a vacancy, ad an adatom and i an interstitial. The levels missed their lab check, by about 15% of the gap against 12 that were measured on substrates, and ordered those no better than chance. HSE06's type of doping was right in 24 of 26 cases. No formation energy was checked against a measurement."], "members": [{"member": "v_Se", "note": "No such level was found in or near the gap."}, {"member": "H_Se", "note": "No such level was found in or near the gap."}, {"member": "B_Se", "note": "HSE06's gap is 1.21 eV. A carrier spreads over the cell at one of the two charges, so this value depends on the cell's size. In r²SCAN+rVV10 it moves by -0.05 eV from Γ to the zone's boundary. At the charge -1 the carrier is lower when spread over the cell in HSE06, where a higher state that holds it is counted. In the screened hybrid the charge -1 is never the lowest (negative U).", "HSE06": 0.87, "screened hybrid": 0.77, "r²SCAN+rVV10": 0.79, "rev-vdW-DF2": 0.74}, {"member": "C_Se", "note": "HSE06's gap is 1.21 eV. A carrier spreads over the cell at one of the two charges, so this value depends on the cell's size. In r²SCAN+rVV10 it moves by -0.22 eV from Γ to the zone's boundary. At the charge 0, r²SCAN+rVV10 has another shape or spin than HSE06, and rev-vdW-DF2 starts from that. In HSE06 the charge -1 is never the lowest (negative U).", "HSE06": 0.02, "screened hybrid": -0.16, "r²SCAN+rVV10": -0.25, "rev-vdW-DF2": -0.07}, {"member": "O_Se", "note": "No such level was found in or near the gap."}, {"member": "F_Se", "note": "No such level was found in or near the gap."}, {"member": "Al_Se", "note": "No such level was found in or near the gap."}, {"member": "Si_Se", "note": "HSE06's gap is 1.21 eV. The defect overlaps its images, so this value depends on the cell's size. In r²SCAN+rVV10 it moves by -0.30 eV from Γ to the zone's boundary. In r²SCAN+rVV10, rev-vdW-DF2 and r²SCAN+rVV10 with spin–orbit coupling a carrier spreads over the cell, unlike in HSE06. At the charge 0, r²SCAN+rVV10 has another shape or spin than HSE06, and rev-vdW-DF2 starts from that. In HSE06 the charge -1 is never the lowest (negative U).", "HSE06": 0.49, "screened hybrid": 0.35, "r²SCAN+rVV10": 0.37}, {"member": "P_Se", "note": "HSE06's gap is 1.21 eV. A carrier spreads over the cell, so this is a shallow, band-like level whose depth is mostly set by the cell's size, above all in the screened hybrid. In r²SCAN+rVV10 it moves by -0.23 eV from Γ to the zone's boundary. In HSE06 the charge 0 is never the lowest (negative U).", "HSE06": -0.4, "screened hybrid": -0.4, "r²SCAN+rVV10": -0.25, "rev-vdW-DF2": -0.07}, {"member": "S_Se", "note": "No such level was found in or near the gap."}, {"member": "Cl_Se", "note": "No such level was found in or near the gap."}, {"member": "Ti_Se", "note": "No such level was found in or near the gap."}, {"member": "Co_Se", "note": "No such level was found in or near the gap."}, {"member": "Cu_Se", "note": "No such level was found in or near the gap."}, {"member": "Ga_Se", "note": "No such level was found in or near the gap."}, {"member": "Ge_Se", "note": "HSE06's gap is 1.21 eV. A carrier spreads over the cell at one of the two charges, so this value depends on the cell's size. In r²SCAN+rVV10 it moves by -0.26 eV from Γ to the zone's boundary. In the screened hybrid the charge 0 is never the lowest (negative U).", "HSE06": 0.49, "screened hybrid": 0.28, "r²SCAN+rVV10": 0.49, "rev-vdW-DF2": 0.81}, {"member": "As_Se", "note": "HSE06's gap is 1.21 eV. A carrier spreads over the cell, so this is a shallow, band-like level whose depth is mostly set by the cell's size, above all in the screened hybrid. In r²SCAN+rVV10 it moves by -0.20 eV from Γ to the zone's boundary. In HSE06 the charge 0 is never the lowest (negative U).", "HSE06": -0.38, "screened hybrid": -0.37, "r²SCAN+rVV10": -0.23, "rev-vdW-DF2": -0.05}, {"member": "Br_Se", "note": "No such level was found in or near the gap."}, {"member": "Y_Se", "note": "HSE06's gap is 1.21 eV. A carrier spreads over the cell at one of the two charges, so this value depends on the cell's size.", "HSE06": 0.71, "screened hybrid": 0.73}, {"member": "Zr_Se", "note": "HSE06's gap is 1.21 eV. A carrier spreads over the cell at one of the two charges, so this value depends on the cell's size. In r²SCAN+rVV10 it moves by +0.01 eV from Γ to the zone's boundary. At the charge -1 the carrier is lower when spread over the cell in HSE06 and r²SCAN+rVV10, where a higher state that holds it is counted. At the charge 0 the same atoms were 0.9 eV lower as another defect, in HSE06, which isn't counted.", "HSE06": 0.74, "screened hybrid": 0.66, "r²SCAN+rVV10": 0.67}, {"member": "Pd_Se", "note": "No such level was found in or near the gap."}, {"member": "In_Se", "note": "No such level was found in or near the gap."}, {"member": "Sn_Se", "note": "HSE06's gap is 1.21 eV. A carrier spreads over the cell at one of the two charges, so this value depends on the cell's size. In r²SCAN+rVV10 it moves by -0.33 eV from Γ to the zone's boundary. At the charge -1 the carrier is lower when spread over the cell in r²SCAN+rVV10, where a higher state that holds it is counted. In HSE06 the charge -1 is never the lowest (negative U).", "HSE06": 1.13, "screened hybrid": 0.97, "r²SCAN+rVV10": 1.16}, {"member": "Sb_Se", "note": "HSE06's gap is 1.21 eV.", "HSE06": 0.02, "screened hybrid": 0.0, "r²SCAN+rVV10": 0.03, "rev-vdW-DF2": 0.07}, {"member": "Te_Se", "note": "No such level was found in or near the gap."}, {"member": "Hf_Se", "note": "HSE06's gap is 1.21 eV. At the charge 0, r²SCAN+rVV10 has another shape or spin than HSE06, and rev-vdW-DF2 starts from that.", "HSE06": 0.7}, {"member": "Pt_Se", "note": "No such level was found in or near the gap."}, {"member": "Au_Se", "note": "No such level was found in or near the gap."}, {"member": "Bi_Se", "note": "HSE06's gap is 1.21 eV.", "HSE06": 0.26, "screened hybrid": 0.25, "r²SCAN+rVV10": 0.26, "rev-vdW-DF2": 0.31}]}]}